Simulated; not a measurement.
{"formula": "AlF3", "space_group": "R-3c", "property": "quasiparticle band gap", "method": {"name": "G₀W₀ from r²SCAN, without phonons or spin–orbit coupling", "program": "dft", "known_error": "In our tests on 11 crystals to which it gave over 7 eV, G₀W₀ from r²SCAN missed the measured band gap by 0.45 eV on average and by up to 0.9, and was too wide in all five oxides and too narrow in three of four fluorides."}, "notes": ["Excitons absorb light below this gap: in our calculations on halides by 0.1 eV in a network with a narrow gap, as in PbI₂, and by 0.5 to 2.3 eV where the gap is wide or the complexes are separate, as in NaCl, LiF and Cs₂TiBr₆.", "The DFT code gives the quasiparticle levels, and our own scripts extrapolate them in plane waves and k-points and interpolate them onto a denser mesh of k-points."], "caution": "Some of these results are doubtful; see the notes after them.", "values": {"band_gap_eV": 13.74, "gap_type": "direct, or nearly so", "valence_top_at": "Γ", "conduction_bottom_at": "Γ", "least_direct_gap_eV": 13.74, "numerical_error_eV": 0.11, "quasiparticle_weight_at_valence_top": 0.84, "quasiparticle_weight_at_conduction_bottom": 0.91, "gap_between_the_same_states_in_r²SCAN_eV": 9.08, "gap_between_the_same_states_with_bare_exchange_eV": 21.1}, "measured": ["Measured: band gap 11.0 eV (approximate value)."], "structure": {"cell": {"a": 4.883, "c": 12.482}, "sites": [["Al", "6b", 0, 0, 0], ["F", "18e", 0.4134, 0, 0.25]], "relaxed_in": "r²SCAN", "starting_structure": "a measured one from the Crystallography Open Database"}, "ground_state": {"method": "r²SCAN", "program": "dft", "energy_above_hull_meV_per_atom": 0, "band_gap_eV": 9.08, "magnetic_order": "none"}, "notes_on_the_results": {"notes": ["Other k-points, in another valley or along a flat band, lie so near an edge in energy that whether the gap is direct is too close to tell.", "On 64 k-points, with the screening and the empty bands cut off at 100 eV, G₀W₀'s gap is an unconverged 13.03 eV. Extrapolating the mesh, from 27 and 64 points, changes that by −0.01 eV. Extrapolating the basis, by runs with harder PAW files and cutoffs of up to 400 eV on a coarser mesh, and by a remainder that is fitted to higher cutoffs in small cells, changes it by +0.73 eV. The numerical error is about ±0.11 eV, mostly from the basis."]}, "run_times": {"this_property": ["G₀W₀@r²SCAN quasiparticle energies with their ground state, 5 runs (8 atoms): from 7 s (2×2×2 k-mesh, 219 bands, 100 eV screening cutoff) to 4.0 min (2×2×2 k-mesh, 850 bands, 260 eV screening cutoff) on 4 vCPUs, summing to 6.5 min.", "G₀W₀@r²SCAN quasiparticle energies with their ground state (8 atoms, 2×2×2 k-mesh, 1,593 bands, 400 eV screening cutoff): 2.5 min on 16 vCPUs (AMD EPYC).", "r²SCAN single point with band energies (8 atoms, 5×5×5 k-mesh, bands at 14 k-points): 2 s on 4 vCPUs (Intel Xeon).", "Together these used 65 vCPU-minutes."]}}